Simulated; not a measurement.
{"formula": "Pd9Pt2Au", "space_group": "P4/mmm", "property": "Bader charges", "method": {"name": "r²SCAN, with Bader's analysis of the density", "program": "our DFT code", "known_error": "In our tests on over 100 crystals, our DFT code's and VASP's mean charges of an element differed by 0.01 e in the median, and by about 0.3 e at most, in perchlorates, where our DFT code's match a calculation with all the electrons."}, "notes": ["A Bader charge is not an oxidation state: in a salt it's usually smaller, and in an alloy it also counts how the atoms share the space.", "Our own script averages the atoms' charges, and gives any maximum of the density on a bond between two like atoms of a non-metal or metalloid to those atoms.", "Electrons between the atoms, as in an electride, count as an atom's unless the density has a maximum there.", "The values leave out spin–orbit coupling.", "The remaining notes are on the crystal's structure and ground state.", "The magnetic orders were compared without spin–orbit coupling, which is strong on Pt, and can change which is lowest."], "caution": "The crystal's structure or ground state is in some doubt; see the notes after the results.", "values": {"mean_charges_e": {"Pd": 0.07, "Pt": -0.21, "Au": -0.17}, "mean_basin_volumes_Å3": {"Pd": 14.6, "Pt": 16.9, "Au": 17.1}}, "structure": {"cell": {"a": 3.93, "c": 11.799}, "sites": [["Pd", "1a", 0, 0, 0], ["Pd", "2e", 0, 0.5, 0.5], ["Pd", "2g", 0, 0, 0.3348], ["Pd", "4i", 0, 0.5, 0.1703], ["Pt", "2h", 0.5, 0.5, 0.336], ["Au", "1c", 0.5, 0.5, 0]], "relaxed_in": "r²SCAN", "starting_structure": "a calculated one from the Alexandria database"}, "ground_state": {"method": "r²SCAN", "program": "our DFT code", "energy_above_hull_meV_per_atom": 7, "magnetic_order": "ferromagnetic", "kind_of_order_is_decided_in_this_method": false}, "notes_on_the_results": {"notes": ["The remaining notes are on the crystal's structure and ground state.", "The magnetic order is undecided, since the lowest states are too close to rank with confidence. DFT often gives a metal weak moments that the real one lacks, so this one's may not be real.", "Spin–orbit coupling takes the ground state's largest spin moment from 0.49 to 0.21 μB."]}, "run_times": {"this_property": ["Our DFT code, r²SCAN single point with Bader charges (12 atoms, 486 k-points, spin-polarised): 32 s on 16 vCPUs (AMD EPYC)."]}}